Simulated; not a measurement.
{"formula": "TlTiSbO6", "space_group": "P312", "property": "orbital make-up of the electronic states", "method": {"name": "r²SCAN, with Löwdin's projections of the states", "program": "our DFT code", "known_error": "In our tests on 61 crystals, our DFT code and VASP agreed within 0.05 eV on a centre and 1 point on a share nine times in ten, but another choice of orbitals often changes a share by 10 to 60% of itself, and typically moves a centre by 0.1 eV, or by 0.3 for an early metal's d and 0.7 for a metal's p."}, "notes": ["Our DFT code projects the states on free atoms' orbitals, made orthogonal by Löwdin's method, and our own script averages over energy, so counts and shares are approximate.", "A shell's centre is the mean energy of the middle 80% of its filled states, over all its element's atoms, and its marks are the means around their 10% and 90% points. Its count includes its share of the bonds, so a formally empty shell has one too.", "What a shell has below the lowest energy that is counted, as in the 2s bands of N, O and F, is left out, so its count can be short.", "Energies are from the valence-band top, and states are counted down to −12 eV, or −17 for Tl 6s and Sb 5s. A shell may have gaps between its marks, so its centre is a mean and needn't be a level. Weight in a distant band can pull a mark far out, and the centre too.", "The shares of the highest filled and the lowest empty state are means over any states that are degenerate with them. Those within 0.3 eV can differ, since a flatter band nearby can outweigh that state.", "The rest of the states lies in shells that aren't named, such as most elements' outer s, or in no orbital, as between the atoms. Most metals' empty p shells aren't projected on, so their neighbours' counts and shares take in part of that weight.", "These states are calculated without spin–orbit coupling, which would split Sb 5p and Tl 6p.", "The remaining notes are on the crystal's structure and ground state.", "The gap in r²SCAN is typically 20 to 30% too narrow, by our tests."], "structure": {"cell": {"a": 5.209, "c": 4.699}, "sites": [["Tl", "1a", 0, 0, 0], ["Ti", "1d", "1/3", "2/3", 0.5], ["Sb", "1f", "2/3", "1/3", 0.5], ["O", "6l", 0.0026, 0.3645, 0.2746]], "relaxed_in": "r²SCAN", "starting_structure": "a calculated one, made by putting other elements into a structure from the Materials Project or the Crystallography Open Database and relaxing it with the learned potential PET-OMat"}, "values": {"filled_shells": {"Tl 6s": {"electrons_per_atom": 0.8, "centre_eV": -5.19, "lower_mark_eV": -6.9, "upper_mark_eV": -2.8}, "Tl 6p": {"electrons_per_atom": 0.7, "centre_eV": -3.1, "lower_mark_eV": -5.0, "upper_mark_eV": -1.4}, "Ti 3d": {"electrons_per_atom": 1.9, "centre_eV": -2.8, "lower_mark_eV": -5.0, "upper_mark_eV": -1.0}, "Sb 5s": {"electrons_per_atom": 0.7, "centre_eV": -7.34, "lower_mark_eV": -8.6, "upper_mark_eV": -5.5}, "Sb 5p": {"electrons_per_atom": 1.0, "centre_eV": -4.19, "lower_mark_eV": -5.4, "upper_mark_eV": -2.5}, "O 2p": {"electrons_per_atom": 5.0, "centre_eV": -2.08, "lower_mark_eV": -5.1, "upper_mark_eV": -0.4}}, "shares_within_0.3_eV_of_the_valence_band_top_percent": {"O 2p": 96, "Ti 3d": 1, "the rest": 2}, "shares_within_0.3_eV_of_the_conduction_band_bottom_percent": {"Tl 6s": 36, "O 2p": 24, "Sb 5s": 11, "Ti 3d": 3, "Tl 6p": 1, "the rest": 26}, "shares_of_the_highest_filled_state_percent": {"O 2p": 98, "the rest": 2}, "shares_of_the_lowest_empty_state_percent": {"Tl 6s": 36, "O 2p": 21, "Sb 5s": 12, "Ti 3d": 3, "the rest": 29}}, "ground_state": {"method": "r²SCAN", "program": "our DFT code", "energy_above_hull_meV_per_atom": 31, "magnetic_order": "none"}, "run_times": {"this_property": ["Our DFT code, r²SCAN single point with density of states (9 atoms, 6×6×6 k-mesh, 12×12×12 k-mesh for the density of states): 14 s on 16 vCPUs (Intel Xeon)."]}}